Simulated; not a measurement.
{"formula": "La3MnGaS7", "space_group": "P6_3", "property": "piezoelectric response", "method": {"name": "r²SCAN, from the Berry phases and stresses of strained cells, the Born charges and the vibrations at Γ, at 0 K, with those charges from Berry phases, and with the electronic permittivity in HSE06, in its magnetic order", "program": "dft", "known_error": "In our tests of r²SCAN on three crystals like wurtzite, d₃₃ was 2 to 20% from the measured one, and a soft crystal's coefficients, or those whose electrons' and atoms' parts largely cancel, can be much further off; none of those tests was on a magnet."}, "notes": ["The coefficients are the independent ones of one domain, in Voigt's notation, with x along a and y in the plane of a and b. e is for a held strain, and d for a free crystal.", "The remaining notes are on the crystal's structure and ground state.", "r²SCAN can choose the wrong magnetic order, or give one to a crystal that really has none."], "caution": "Some of these results are doubtful; see the notes after them.", "structure": {"cell": {"a": 10.266, "c": 6.068}, "sites": [["La", "6c", 0.1394, 0.3748, 0], ["Mn", "2a", 0, 0, 0.2186], ["Ga", "2b", "1/3", "2/3", 0.5814], ["S", "2b", "1/3", "2/3", 0.2131], ["S", "6c", 0.0883, 0.2334, 0.4602], ["S", "6c", 0.1003, 0.5823, 0.7291]], "relaxed_in": "r²SCAN", "starting_structure": "a measured one from the Crystallography Open Database"}, "values": {"largest_longitudinal_e_C_per_m2": 1.77, "largest_longitudinal_d_pC_per_N": 50.1, "largest_shear_d_pC_per_N": 52.6, "size_of_hydrostatic_d_pC_per_N": 15.2, "largest_longitudinal_g_mV_m_per_N": 166, "largest_thickness_coupling_k2_percent": 18.2, "largest_shear_thickness_coupling_k2_percent": 17.7, "largest_clamped_film_e31f_C_per_m2": 1.41, "largest_harvesting_figure_GPa": 7.9, "e_C_per_m2": {"e14": 0.05, "e15": -0.11, "e31": -0.19, "e33": 1.77}, "d_pC_per_N": {"d14": 1.4, "d15": -3.1, "d31": -17.4, "d33": 50.1}, "elastic_constants_GPa": {"C11": 109, "C12": 37.2, "C13": 47.2, "C33": 68.1, "C44": 36.0}}, "ground_state": {"method": "r²SCAN", "program": "dft", "energy_above_hull_meV_per_atom": 0, "magnetic_order": "antiferromagnetic"}, "notes_on_the_results": {"notes": ["Perturbation theory here doesn't take r²SCAN with spin, so the electronic permittivity, on which k² and g rest in part, is HSE06's. The field's k-mesh was a little too coarse. So HSE06's response is corrected by half of the change that PBEsol+U shows from that mesh to a converged one, since HSE06's electronic permittivity changed by about that share in our tests. Uncorrected, the mean electronic permittivity is 6.17. In our tests HSE06's electronic permittivity was 5% below the measured one in MnO, and 7 to 25% below PBEsol+U's in four oxides.", "The longitudinal e is largest in size along c, at +1.77 C/m². Of that, +0.17 comes from the electrons with the atoms held, and +1.60 from the atoms' shifts.", "A plate's most nearly longitudinal thickness vibration has a coupling k² of up to 18.2%, with the plate's normal along c. Along it, the static permittivity with the cell held is 23.4, and the stiffness against stretching is 68 GPa. A shear thickness vibration's k² is up to 17.7%, with the normal along any direction 34° from c. Its motion is along (x, y, z) = (0.74, 0.01, −0.67) if the normal lies between x and z, with an e of 0.90 C/m² in size and a stiffness at zero field of 20.2 GPa. The static permittivity along that normal is 21.1.", "In a film that its substrate holds in the plane, the transverse coefficient e₃₁,f, which is the charge on its faces for a stretch in the plane, is up to 1.41 C/m² in size, with the film's normal along c. With that normal, e₃₁,f is −1.41 C/m² for any stretch in the plane. Of the −1.41, −0.17 comes from the electrons with the atoms held, and −1.24 from the atoms' shifts. The harvesting figure e₃₁,f²/ε is up to 7.9 GPa, with the normal along c, where the film's relative permittivity is 28.5.", "In size, the largest longitudinal d is 50.1 pC/N, along c. The largest voltage coefficient g of a plate with electrodes on its faces, which is d over the free crystal's permittivity, both along its normal, is 166 mV m/N, along c. The largest shear coefficient of any cut is 52.6 pC/N in size, with the field along any direction 35° from c, and the shear in a plane that contains the field. The hydrostatic coefficient, which is the polarisation that an equal pressure on all sides gives, is 15.2 pC/N in size. For a field along the polar axis, in whichever sense gives the larger result, the least of the three principal strain coefficients is −17.4 pC/N.", "A comparison in PBEsol, with a U of 3.9 eV on Mn, on the crystal relaxed again, gave no result. One of its runs stopped before its end. That relaxation, and any run in PBEsol with phonons or Berry phases, count in this record's times, but not in its values.", "The remaining notes are on the crystal's structure and ground state.", "Without a U, the gap in r²SCAN of a compound with moments on an open d shell can be several times too narrow."]}, "run_times": {"this_property": ["r²SCAN finite-difference Γ-point phonons with their ground state (24 atoms, 45 k-points, spin-polarised): 29 min on 16 vCPUs (AMD EPYC).", "r²SCAN single point with Berry-phase polarisation, 30 runs (24 atoms, spin-polarised): from 1.8 min (36 k-points) to 4.3 min (45 k-points) on 16 vCPUs (AMD EPYC), summing to 97 min.", "HSE06 single point (24 atoms, 12 k-points, spin-polarised): 58 s on 16 vCPUs (AMD EPYC).", "HSE06 DFPT permittivity and Born charges with their ground state (24 atoms, 12 k-points, spin-polarised): 48 min on 32 vCPUs (Intel Xeon).", "PBEsol+U single point (24 atoms, 36 k-points, spin-polarised): 56 s on 4 vCPUs (AMD EPYC).", "PBEsol+U single point, 2 runs (24 atoms, spin-polarised): 25 s (96 k-points) and 26 s (112 k-points) on 16 vCPUs (AMD EPYC).", "PBEsol+U single point with band energies, 6 runs (24 atoms, spin-polarised): from 54 s (112 k-points, bands at 26 k-points) to 71 s (96 k-points, bands at 42 k-points) on 16 vCPUs (AMD EPYC), summing to 6.1 min.", "PBEsol+U DFPT permittivity and Born charges with their ground state (24 atoms, 12 k-points, spin-polarised): 2.1 min on 16 vCPUs (AMD EPYC).", "PBEsol+U DFPT permittivity and Born charges with their ground state (24 atoms, 45 k-points, 288-point k-mesh for the field's response in a reduced basis, spin-polarised): 18 min on 32 vCPUs (Intel Xeon).", "PBEsol+U relaxation (24 atoms, 36 k-points, spin-polarised, 6 steps): 31 s on 16 vCPUs (AMD EPYC).", "PBEsol+U DFPT Γ-point phonons, permittivity and Born charges with their ground state, unfinished (24 atoms, 45 k-points, spin-polarised): 75 min on 16 vCPUs (AMD EPYC).", "Together these used 92 vCPU-hours."]}}